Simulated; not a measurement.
{"formula": "CrO2", "space_group": "Pnma", "property": "surface energy and work function", "of": {"face": "(0 0 1)", "termination": "2 O, with Cr at 0.80 Å beneath it as cut"}, "method": {"name": "r²SCAN on a slab", "program": "dft", "known_error": "In our r²SCAN tests on four faces of Fe and Ni, work functions were 0.25 to 1.0 eV too low, and Fe's mean surface energy matched measurement; other magnets' are untested."}, "notes": ["The slab was started in the crystal's magnetic order, and no other was tried at the face.", "The surface stress is rough: in our test on one face of a metal, it went from 0.8 to 1.9 N/m with the mesh and the thickness.", "The moments are sizes, for each element's outermost atoms, however deep those lie. Each is within a sphere whose radius is about 0.4 of its atom's shortest bond, so a change in that bond at the face changes the value by that alone.", "The cut breaks 7.5 Cr–O (1.85 Å) bonds per nm², for the two new faces together.", "The slab's atoms weren't shaken in DFT, so any distortion that orders the orbitals at the face may have been missed. In our tests with a U on six faces whose ions have a choice of orbitals, shaking lowered two surface energies, by 12 and 23%.", "The slab is bare and stoichiometric. A learned potential (PET-OMat) chose its cut and starting positions, from which r²SCAN relaxed it. A reconstruction may have been missed, and no other thickness was tried.", "The remaining notes are on the crystal's structure and ground state.", "Without a U, r²SCAN can turn an insulating oxide or halide with moments into a metal.", "r²SCAN can give a metal moments that are too large, or that the real one lacks, and can choose the wrong order."], "caution": "Some of these results are doubtful; see the notes after them.", "values": {"surface_energy_J_per_m2": 0.8, "work_function_eV": 6.67, "tensile_surface_stress_averaged_over_directions_N_per_m": -0.1, "outer_atoms_move_out_from_slab_middle_A": {"O": -0.06}, "moment_within_spheres_of_topmost_atoms_μB": {"Cr": 1.66}, "their_moment_within_spheres_in_the_crystal_μB": {"Cr": 1.8}}, "structure": {"cell": {"a": 9.156, "b": 2.909, "c": 4.654}, "sites": [["Cr", "4c", 0.1386, 0.25, -0.022], ["O", "4c", 0.2767, 0.25, 0.6875], ["O", "4c", 0.4636, 0.25, 0.3017]], "relaxed_in": "r²SCAN", "starting_structure": "a calculated one from the Materials Project", "slab": {"atoms": 36, "thickness_A": 14.0, "surface_cell": {"a": 2.91, "b": 9.16, "gamma": 90.0}}}, "ground_state": {"method": "r²SCAN", "program": "dft", "energy_above_hull_meV_per_atom": 71, "magnetic_order": "ferromagnetic"}, "notes_on_the_results": {"notes": ["In r²SCAN+U (U = 1 eV on Cr) the crystal is a metal. Here it's relaxed and cut without the U, which our slabs keep only for closed shells, or for magnets with a clear gap. The slab's d or f electrons may still have settled in other orbitals than the crystal's, which isn't checked directly.", "The remaining notes are on the crystal's structure and ground state.", "The crystal lies 71 meV per atom above another structure of this formula, a measured one (COD 9007540) in space group P4_2/mnm."]}, "run_times": {"this_property": ["The learned potential PET-OMat, first guess at the structure, which DFT may not use (12 atoms): 7 s on 4 vCPUs (AMD EPYC).", "The learned potential PET-OMat, screening and relaxations of candidate slabs, 3 runs (at most 96 atoms): from 38 s (1 face) to 6.6 min (13 faces) on 16 vCPUs (AMD EPYC), summing to 8.6 min.", "r²SCAN relaxation in a fixed cell (36 atoms, 52 k-points, spin-polarised, cell with vacuum, 6 steps): 5 s on one H100 GPU.", "r²SCAN relaxation in a fixed cell (36 atoms, 52 k-points, spin-polarised, cell with vacuum, 8 steps): 3.4 min on 16 vCPUs (AMD EPYC).", "r²SCAN single point, 4 runs (spin-polarised): from 18 s (12 atoms, 1,596 k-points) to 2.9 min (36 atoms, 114 k-points, cell with vacuum) on 16 vCPUs, summing to 5.3 min.", "r²SCAN relaxation in a fixed cell (24 atoms, 104 k-points, spin-polarised, cell with vacuum, 6 steps): 43 s on 16 vCPUs (AMD EPYC).", "r²SCAN single point, 2 runs (spin-polarised): 26 s (12 atoms, 1,824 k-points) and 43 s (24 atoms, 228 k-points, cell with vacuum) on 16 vCPUs (AMD EPYC).", "Together these used 5.1 vCPU-hours and 5 s of an H100.", "These runs were for 3 cuts of its faces together."]}}